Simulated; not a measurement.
{"material": "amorphous Zr₇₀La₁₆Si₁₄ oxide", "nominal_atomic_percent": {"La": 5.48, "O": 65.75, "Si": 4.79, "Zr": 23.97}, "how_its_cells_were_made": "The learned potential PET-MAD-S 1.6 cooled 6 melts of about 101 atoms (starting temperature 3600 to 4100 K) at 78 to 90 K/ps, with its pressure corrected to DFT's, to 45% of their starting temperature, and then to 300 K in a few ps. VASP, in r²SCAN+rVV10 without spin, then relaxed each glass's atoms and volume at 0 K. Springs kept the hot anions from pairing. So fast a quench leaves more disorder than a real glass has, and the composition may really crystallise or unmix.", "cells": 6, "density": {"method": "The volume that VASP's r²SCAN+rVV10 gave after the learned potential's quench.", "known_error": "It was 4% from the measured density (root mean square) in 45 oxide glasses and dense films.", "g_per_cm3": 5.24}, "thermal_conductivity": {"method": "Calculated by the harmonic theory of Allen and Feldman, in r²SCAN+rVV10 without spin, by our plane-wave PAW DFT code. That relaxed each cell's atoms again at its volume, to 0.003 eV/Å, and found its force constants by perturbation theory, at 500 eV and Γ. They were interpolated to 4×4×4 wavevectors, with the long-ranged forces of the Born charges. A mode's diffusivity sums its couplings to the others by the heat flux, and we gave that sum's delta function a Gaussian's standard deviation of 1.1 to 1.2 meV, which is four spacings of the lower half of the modes. The modes have Bose–Einstein statistics, and the structure is frozen at every temperature. Anharmonicity, the long free paths of sound waves, any electrons' heat and a film's interfaces are left out.", "known_error": "It usually reads low, and it failed its check on films. For about 55 bulk oxide glasses at room temperature, it gave a median 0.8 of the measured value, and 0.65 to 1.1 for eight in ten. About a quarter of those were measured as diffusivities, which we multiplied by our own heat capacities. For 19 oxide and nitride films the median was 0.8 too, but that range was 0.5 to 1.6, and it predicted the changes between one laboratory's films no better than assuming none. In–Zn and In–Ga–Zn oxides read 0.45 to 0.75, and no oxide of Hf or Zr could be checked. Other temperatures are nearly unchecked, and the cold values can be much lower still, as Si₃N₄'s was at 100 K.", "numerical_tests": "In tests on three to fourteen oxide cells each, other k-points, a higher cutoff or HSE06 moved the value at 300 K by under 2%. Twice the atoms moved Al₂O₃'s by 2%, and SiO₂'s by −1 ± 8%. VASP's force constants, with our own sum, agreed within 3% in two cells.", "at_300_k_w_per_m_k": 0.885, "its_standard_error_over_the_cells": 0.01, "by_cell_at_300_k_w_per_m_k": {"1": 0.865, "2": 0.896, "3": 0.928, "4": 0.876, "5": 0.892, "6": 0.853}, "thermal_diffusivity_at_300_k_mm2_per_s": 0.375, "by_temperature_w_per_m_k": {"100 K": 0.442, "150 K": 0.617, "200 K": 0.74, "250 K": 0.825, "300 K": 0.885, "400 K": 0.958, "500 K": 0.999, "600 K": 1.02}}, "minimum_thermal_conductivity": {"method": "Cahill and Pohl's formula, for comparison, with the speeds of sound from Voigt's averages of VASP's r²SCAN+rVV10 elastic constants. For those a learned potential proposed how the ions follow a strain.", "known_error": "For about 75 oxides and nitrides, the value at 300 K was a median 1.0 times the measured one, and 0.7 to 1.6 for eight in ten. Such cells' Young's moduli average about a fifth under the measured ones, so the speeds are probably a tenth low.", "longitudinal_and_transverse_speeds_km_per_s": [5.54, 2.9], "at_300_k_w_per_m_k": 0.99, "at_high_temperature_w_per_m_k": 1.1}, "thermodynamics": {"method": "Our harmonic sums over the same r²SCAN+rVV10 modes of our DFT code, at constant volume.", "known_error": "They weren't checked against measurements. They leave out anharmonicity, expansion, the glass transition and the configurational entropy.", "heat_capacity_j_per_g_k": {"100 K": 0.181, "150 K": 0.279, "200 K": 0.354, "250 K": 0.409, "300 K": 0.45, "400 K": 0.503, "500 K": 0.533, "600 K": 0.552}, "vibrational_entropy_at_300_k_j_per_k_and_mole_of_atoms": 19.2, "zero_point_energy_mev_per_atom": 70.4}, "vibrations": {"method": "Our sums over the same harmonic r²SCAN+rVV10 modes and Allen–Feldman diffusivities of our DFT code, with the cells pooled. A participation ratio is 1 where all atoms share a mode's energy equally.", "known_error": "They weren't checked against measurements. In four cells of various glasses, VASP's wavenumbers agreed within about 5 cm⁻¹ (root mean square). So small a cell describes the lowest band poorly, and overstates a localised mode's participation ratio.", "columns": ["per cent of the modes", "their mean diffusivity in mm²/s", "per cent of the conductivity at 300 K", "their mean participation ratio at Γ", "per cent of the infrared intensity at Γ, by the Born charges of every cell"], "by_wavenumber_per_cm": {"0 to 100": [7.8, 0.656, 18.0, 0.22, 1.1], "100 to 200": [17.9, 0.458, 28.0, 0.35, 6.0], "200 to 300": [17.8, 0.352, 20.0, 0.43, 16.1], "300 to 400": [15.6, 0.304, 13.5, 0.4, 26.9], "400 to 500": [13.6, 0.293, 9.8, 0.36, 20.1], "500 to 600": [11.2, 0.274, 6.4, 0.32, 11.5], "600 to 700": [6.2, 0.295, 3.1, 0.27, 4.3], "700 to 800": [3.8, 0.164, 0.9, 0.14, 2.8], "800 to 900": [2.6, 0.079, 0.2, 0.06, 3.6], "900 to 1000": [2.5, 0.089, 0.2, 0.05, 5.0], "1000 to 1100": [1.0, 0.108, 0.1, 0.05, 2.6]}}, "dielectric_response": {"method": "Perturbation theory in r²SCAN+rVV10 by our DFT code, on a shifted 2×2×2 mesh, with the ions' part from the harmonic modes at Γ. One soft mode can dominate that part in a cell, so these are medians over every cell.", "known_error": "These weren't themselves checked against measurements. In 356 oxide cells both constants were a median 2% above those of a method in VASP, whose static constant erred by about 25% against measured oxides. That one was 1.6 to 1.8 times too high for five of nine films with much La or Zr, and only 0.4 to 0.6 of the four highest measured constants, those of Nb₂O₅, SrTa₂O₆, LaLuO₃ and a bismuth borate.", "electronic_dielectric_constant": 4.25, "static_dielectric_constant": 21.6, "mean_born_charges_e": {"La": 4.28, "O": -2.45, "Si": 3.54, "Zr": 5.04}}, "run_times": ["r²SCAN+rVV10 relaxation, perturbation theory with a field and Allen–Feldman sums in our DFT code, 6 runs (97 to 102 atoms): 533 to 710 s each on 16 vCPUs (AMD EPYC)."]}